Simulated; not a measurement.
{"formula": "InGaP2", "space_group": "P-4m2", "property": "band gap", "method": {"name": "HSE06, without phonons or spin–orbit coupling, but for the values that name the coupling", "program": "dft", "known_error": "In our tests on 150 semiconductors to which it gave 1 to 4 eV, HSE06 missed the measured gap by 0.3 eV on average, and was up to about 1 eV too narrow in ionic ones."}, "caution": "The crystal's structure or ground state is in some doubt; see the notes after the results.", "values": {"band_gap_eV": 1.76, "gap_type": "direct", "valence_top_at": "Γ", "conduction_bottom_at": "Γ", "least_direct_gap_eV": 1.76, "band_gap_with_spin_orbit_eV": 1.73}, "measured": ["Measured on GaInP2 (phase not stated): band gap 1.83 eV (p-type).", "Measured on InGaP2 (alloy, F-43m): band gap 1.9 eV (295 K).", "Measured on GaInP2 (phase not stated): band gap 1.8 eV.", "Measured on Ga0.5In0.5P (alloy, F-43m): band gap 1.85 eV (direct).", "Measured on Ga0.5In0.5P (alloy, F-43m): band gap 1.9 eV (298 K, direct, random alloy (disordered Ga/In))."], "structure": {"cell": {"a": 4.002, "c": 5.718}, "sites": [["In", "1a", 0, 0, 0], ["Ga", "1c", 0.5, 0.5, 0.5], ["P", "2g", 0, 0.5, 0.2714]], "relaxed_in": "r²SCAN", "starting_structure": "an ordered model of a disordered alloy, made by putting other elements into a structure from the Materials Project or the Crystallography Open Database and relaxing it with the learned potential PET-OMat"}, "ground_state": {"method": "r²SCAN", "program": "dft", "energy_above_hull_meV_per_atom": 29, "band_gap_eV": 1.36, "magnetic_order": "none"}, "notes_on_the_results": {"notes": ["The gap with spin–orbit coupling is HSE06's, less the 0.03 eV that the coupling takes from the gap in r²SCAN on this structure.", "The remaining notes are on the crystal's structure and ground state.", "Another structure of this formula, one from Alexandria in space group I-42d, lies 17 meV per atom below the crystal."]}, "run_times": {"this_property": ["HSE06 single point with band energies (4 atoms, 245 k-points, bands at 1 k-point): 12 s on 16 vCPUs (Intel Xeon 6975P-C).", "r²SCAN+SOC single point with band energies (4 atoms, 96 k-points, with a search for the band edges over many further k-points): 6 s on 16 vCPUs (AMD EPYC).", "Together these used 4.8 vCPU-minutes.", "Of these, the runs added for a study of the band edges with spin–orbit coupling (methods run: r²SCAN+SOC) used 96 vCPU-seconds.", "A calculation may also rest on runs that weren't added for it."]}}